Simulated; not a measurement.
{"formula": "Er5NiPb3", "space_group": "P6_3/mcm", "property": "plasma frequency and Fermi velocity", "method": {"name": "r²SCAN", "program": "Our DFT code and BoltzTraP2 26.3.1", "known_error": "In our tests on 28 metals, its plasma frequencies missed the measured ones by 13% in the median and were mostly too high, most of all in the magnets Fe and FeSn, at 1.7 and 2.6 times the measured."}, "notes": ["BoltzTraP2 interpolated the bands from 660 irreducible k-points. The sums over the Fermi surface are at 300 K, without spin–orbit coupling. The plasma frequency is Drude's, unscreened. All electrons are taken to have one mean free path λ, which isn't calculated. Correlations that make electrons heavier are left out.", "The remaining notes are on the crystal's structure and ground state.", "Er is calculated as trivalent, with its 4f electrons held in the core, so their moment and levels are left out. Its PAW file is pslibrary's, regenerated with an added f projector that was set by agreement with VASP.", "The ground state's values with spin–orbit coupling are our DFT code's without it, plus the changes that VASP finds in r²SCAN, since our DFT code can't add it with our PAW files that hold 4f electrons in the core."], "values": {"plasma_frequency_eV": 2.38, "rms_fermi_velocity_1e5_m_per_s": 2.66, "resistivity_times_mean_free_path_1e-16_ohm_m2": 25.8, "lowest_plasma_frequency_eV": 1.87, "highest_plasma_frequency_eV": 3.16, "resistivity_times_mean_free_path_along_best_axis_1e-16_ohm_m2": 16.9, "resistivity_times_mean_free_path_along_worst_axis_1e-16_ohm_m2": 35.2}, "structure": {"cell": {"a": 9.007, "c": 6.637}, "sites": [["Er", "4d", "1/3", "2/3", 0], ["Er", "6g", 0.236, 0, 0.25], ["Ni", "2b", 0, 0, 0], ["Pb", "6g", 0.5997, 0, 0.25]], "relaxed_in": "r²SCAN", "starting_structure": "a calculated one from the Materials Project"}, "ground_state": {"method": "r²SCAN", "program": "our DFT code", "energy_above_hull_meV_per_atom": 11, "magnetic_order_without_4f_moments": "none"}, "notes_on_the_results": {"notes": ["The plasma frequency is 1.87 eV in the ab plane and 3.16 along c, with a root mean square of 2.38. On their own k-mesh, these sums have 0.79 states per eV and atom at the Fermi level.", "The resistivity times λ is 35.2 × 10⁻¹⁶ Ω m² in the ab plane and 16.9 along c, with a harmonic mean of 25.8."]}, "run_times": {"this_property": ["Our DFT code, r²SCAN single point with band energies, 9 runs (18 atoms, 150 k-points): from 14 s (bands at 20 k-points) to 78 s (bands at 660 k-points) on 16 vCPUs (AMD EPYC), summing to 6.3 min.", "BoltzTraP2, band interpolation and Boltzmann transport, 5 runs (18 atoms, 10 bands): from 3 s (20 irreducible k-points) to 8 s (660 irreducible k-points) on 4 vCPUs (AMD EPYC), summing to 22 s.", "Together these used 1.7 vCPU-hours."]}}